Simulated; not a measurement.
{"formula": "La6SiP2S3", "space_group": "C2/m", "property": "optical response and colour of a metal", "method": {"name": "r²SCAN+rVV10", "program": "dft", "known_error": "In our tests on 21 metals, its reflectance near 633 nm missed the measured one by 4 percentage points in the median, but by 19 to 28 in copper, TiN and AuAl₂, and in an earlier test by 38 in VN."}, "notes": ["The spectrum is that of independent particles, without local fields or spin–orbit coupling. The free electrons' damping isn't calculated, but taken as 0.1 eV. The transitions between bands are smeared by 0.1 eV, and their lifetimes, which would smooth peaks and dips, are left out.", "A reflectance is a flat surface's at normal incidence, and the colour is that of its mirror reflection in daylight. They and ε are means over polarisations. The film is free-standing and has that mean ε, and the sunlight is AM1.5G. The sphere is far smaller than the wavelength, and a value for a range is a mean over photon energy. The dip is the lowest clear local minimum from 390 to 750 nm, and its place is only rough.", "r²SCAN+rVV10 misplaces the f levels of La, so the transitions from or to them are unreliable.", "The lowest plasmon is taken as the first energy at which ε₁ rises through zero with an ε₂ under 2, or under 5 if that zero is sharp. The strongest peak of energy loss can lie far higher. Over 8 eV ε₁ often grazes zero, so the plasmon can be many eV wide, and another zero could have counted. Its energy hasn't been tested against measurement."], "structure": {"cell": {"a": 18.482, "b": 4.246, "c": 8.481, "beta": 103.13}, "sites": [["La", "4i", 0.166, 0, 0.0863], ["La", "4i", 0.1679, 0, 0.5798], ["La", "4i", 0.499, 0, 0.7502], ["Si", "2a", 0, 0, 0], ["P", "4i", 0.3321, 0, 0.6647], ["S", "2c", 0, 0, 0.5], ["S", "4i", 0.3329, 0, 0.1681]], "relaxed_in": "r²SCAN+rVV10", "starting_structure": "a calculated one from the Alexandria database"}, "values": {"unscreened_plasma_energy_of_free_electrons_eV": 3.63, "least_unscreened_plasma_energy_over_polarisations_eV": 3.56, "polarisation_of_plasmon_and_onset": "none, as they are those of the mean ε", "lowest_plasmon_eV": 12.0, "interband_onset_eV": null, "reflectance_percent": {"450 nm": 29, "550 nm": 24, "633 nm": 21, "650 nm": 22}, "permittivity_at_633_nm": {"ε1": 4.2, "ε2": 4.2}, "dip_in_reflectance": {"wavelength_nm": 610, "reflectance_percent": 21}, "interband_ε2": {"0.5 eV": 2.8, "0.75 eV": 2.0, "1 eV": 2.6, "1.25 eV": 4.9, "1.5 eV": 5.2, "2 eV": 3.9, "3 eV": 6.9, "5 eV": 6.9}, "colour_CIELAB": {"L*": 56, "a*": -2, "b*": -8, "C*": 8}, "sunlight_absorbed_by_an_opaque_piece_percent": 66, "daylight_through_a_10_nm_film_percent": 62, "width_of_hyperbolic_range_eV": 0.0, "absorption_of_a_small_sphere_in_water_um2_per_um3": {"400 to 700 nm": 12, "700 to 1350 nm": 15}, "mean_interband_ε2_from_800_to_2500_nm": 3.4}, "ground_state": {"method": "r²SCAN+rVV10", "program": "dft", "energy_above_hull_meV_per_atom": 15, "magnetic_order": "none"}, "notes_on_the_results": {"notes": ["The free electrons' plasma energy is 3.63 eV (3.7 along b, 3.6 at 48° from a and 3.6 at 35° from c). The mean ε₁ first rises through zero at 1.10 eV, but with an ε₂ of 4.4 that is too damped to count as a plasmon. With such a loss a zero counts only if its width is under a fifth of its energy, and this one's width is 0.42 eV. The lowest zero that is sharp, or has little loss, is the plasmon at 12.00 eV.", "Up to 8 eV, the mean ε₂ of the transitions between bands has 5 peaks, of which the lowest in energy and the most prominent are 5.3 at 1.4 eV, 6.9 at 3.0 eV, 8.1 at 6.0 eV and 8.1 at 7.2 eV. It is already over 1 at 0.3 eV, the lowest energy that is looked at, so no onset is given. A clear window, in which it stays under 1 just above the plasmon, is looked for only where the plasmon lies under 5 eV.", "Between 0.5 and 5 eV, a small sphere of it in water absorbs with its most prominent peak at 0.97 eV, where its cross-section for each volume is 28 μm² per μm³ and ε is −3.7 + 3.1i for the polarisation that absorbs most. By 5 eV that cross-section has risen further, to 42. The sphere's plasmon needs ε₁ near −3.5 and a small ε₂.", "From 7.14 eV to 7.35 eV, ε₁ is negative for one polarisation and positive for another, and that is the widest of several such stretches. But to count as hyperbolic it has to be larger in size than ε₂ in both, and no such range is 0.05 eV wide. Within that stretch it comes nearest at 7.25 eV, where ε is −0.81 + 7.9i along b and 0.91 + 8.1i at 36° from a."]}, "run_times": {"this_property": ["r²SCAN+rVV10 single point with independent-particle optics (12 atoms, 200 k-points, 100-point k-mesh for the optics, 211 bands, k·p interpolation between the k-points): 2.6 min on 16 vCPUs (AMD EPYC)."]}}